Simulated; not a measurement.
{"formula": "Ag5Br7", "space_group": "P-1", "property": "band gap", "method": {"name": "HSE06, without phonons or spin–orbit coupling", "program": "dft", "known_error": "In our tests HSE06 closed several narrow gaps, of up to 0.3 eV, and an optical one of 0.75 eV. A zero can also be false where the real crystal has a lower symmetry."}, "notes": ["The calculation keeps the crystal's symmetry, so it could miss a gap that needs orbitals or charges to order, or atoms to pair."], "caution": "The crystal's structure or ground state is in some doubt; see the notes after the results.", "structure": {"cell": {"a": 3.827, "b": 6.641, "c": 12.74, "alpha": 75.39, "beta": 81.85, "gamma": 75.12}, "sites": [["Ag", "1a", 0, 0, 0], ["Ag", "2i", 0.1983, 0.4, 0.1646], ["Ag", "2i", 0.3637, 0.2229, 0.5814], ["Br", "1b", 0, 0, 0.5], ["Br", "2i", 0.1965, 0.8982, 0.7893], ["Br", "2i", 0.2706, 0.5388, 0.3594], ["Br", "2i", 0.3744, 0.3047, 0.9278]], "relaxed_in": "r²SCAN+rVV10", "starting_structure": "a calculated one from the Alexandria database"}, "values": {"band_gap_eV": 0.0}, "ground_state": {"method": "r²SCAN+rVV10", "program": "dft", "energy_above_hull_meV_per_atom": 16, "band_gap_eV": 0.0, "magnetic_order": "none"}, "notes_on_the_results": {"notes": ["The remaining notes are on the crystal's structure and ground state.", "The crystal's relaxation moved far from the starting structure.", "By the formula's charges, there are holes on its Ag or its anions, which r²SCAN+rVV10 may spread too far. So the real crystal may have moments or a gap, as most other salts with such holes do in our calculations."]}, "run_times": {"this_property": ["HSE06 single point with band energies (12 atoms, 56 k-points, bands at 11 k-points): 69 s on 32 vCPUs (Intel Xeon).", "HSE06 single point (12 atoms, 56 k-points): 13 s on 32 vCPUs (AMD EPYC).", "Together these used 44 vCPU-minutes."]}}